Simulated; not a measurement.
{"formula": "Li2PbNpS4", "space_group": "P2/m", "property": "effective masses", "method": {"name": "r²SCAN without spin–orbit coupling or phonons, as the bare bands' conductivity masses, averaged over each edge's carriers at 300 K", "program": "The DFT code and BoltzTraP2 26.3.1", "known_error": "We have no test on magnets or on bands as narrow as its electrons', whose masses depend strongly on the functional, and whose real carriers often hop as small polarons."}, "notes": ["A carrier's mass is the harmonic mean over directions.", "The distance to the next band is the least at one k-point, among the states within 0.1 eV of the edge.", "The moments are held in their order, which a real crystal may have lost at 300 K. Another order, even of nearly the same energy, can halve or double a heavy mass.", "Values are capped at 50 mₑ. A heavier mass is only rough, and the interpolation's noise can make it far too light.", "In reality an actinide's 5f bands are much changed by spin–orbit coupling and by correlation, which are left out, so the figures for any edge that is made of them are only a rough guide.", "The remaining notes are on the crystal's structure and ground state.", "A partly filled 5f shell has several states in r²SCAN, and a calculation can end in one that is up to 0.1 eV per atom above the lowest, with another gap and another ranking of the magnetic orders.", "The ground state's moments on neptunium are the spins alone, without the orbital moments that spin–orbit coupling brings. The real moments on neptunium, and their order, may be quite different, or they may vanish.", "r²SCAN puts the filled 5f levels of neptunium too high and the empty ones too low, so the real gap may be much wider than r²SCAN's.", "r²SCAN can choose the wrong magnetic order, or give one to a crystal that really has none."], "caution": "Some of these results are doubtful; see the notes after them.", "values": {"electron_mass_mₑ": 9.4, "electron_masses_by_direction_mₑ": {"along b": 3.2, "at 15° from [101]": "over 50", "at 10° from [10−1]": "over 50"}, "electron_density_of_states_mass_mₑ": 17, "effective_density_of_conduction_states_at_300_K_per_cm3": 1.7e+21, "distance_to_the_next_conduction_band_of_its_spin_eV": 0.0, "hole_mass_mₑ": 0.91, "hole_masses_by_direction_mₑ": {"at 8° from the normal to the ab plane": 0.41, "along b": 1.8, "at 8° from a": 2.9}, "hole_density_of_states_mass_mₑ": 1.8, "effective_density_of_valence_states_at_300_K_per_cm3": 6.2e+19, "distance_to_the_next_valence_band_of_its_spin_eV": 0.1}, "structure": {"cell": {"a": 6.612, "b": 3.988, "c": 7.143, "beta": 111.16}, "sites": [["Li", "1a", 0, 0, 0], ["Li", "1f", 0, 0.5, 0.5], ["Pb", "1e", 0.5, 0.5, 0], ["Np", "1g", 0.5, 0, 0.5], ["S", "2m", 0.2469, 0, 0.7149], ["S", "2n", 0.2464, 0.5, 0.2618]], "relaxed_in": "r²SCAN", "starting_structure": "a calculated one from the Alexandria database"}, "ground_state": {"method": "r²SCAN", "program": "dft", "energy_above_hull_meV_per_atom": 35, "magnetic_order": "antiferromagnetic"}, "notes_on_the_results": {"notes": ["Electrons: 3.22 mₑ along b, 180 at 15° from [101] and 210 at 10° from [10−1], with a harmonic mean of 9.36. Their density-of-states mass, with all bands and valleys, is 16.9 mₑ. At the edge's own wavevector, the next band of its spin lies 0.13 eV higher. Among the states within 0.1 eV of the edge, that vertical distance falls to zero.", "The gap of these bands, 0.72 eV, is well under HSE06's, 1.45, so their edges may be other states than the real ones, or have other shapes.", "The magnetic cell is twice as large as the crystal's primitive cell. That folds the bands, so the next band can be the same one, brought from another wavevector."]}, "run_times": {"this_property": ["r²SCAN single point with band energies, 6 runs (16 atoms, 120 k-points, spin-polarised): from 47 s (bands at 49 k-points) to 2.6 min (bands at 320 k-points) on 16 vCPUs (Intel Xeon), summing to 9.1 min.", "BoltzTraP2, band interpolation and Boltzmann transport (16 atoms, 12 bands, 561 irreducible k-points): 6 s on 4 vCPUs (Intel Xeon).", "Together these used 2.4 vCPU-hours."]}}